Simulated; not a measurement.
{"formula": "Nb3Cl8", "space_group": "R-3m", "property": "refractive index and optical absorption", "method": {"name": "r²SCAN+rVV10 by independent particles, moved to HSE06's gap, without excitons, local fields, phonons or spin–orbit coupling", "program": "dft", "known_error": "We have no test on magnets, and in our tests on 54 other crystals with direct gaps over 1.2 eV, it missed the refractive index measured below the gap by 3% on average."}, "notes": ["The onsets share the error of HSE06's gap. We have no test on such magnets, and in our tests on 44 magnetic insulators of 3d metals HSE06 missed the measured gap by 0.7 eV on average.", "Coordinates of k are in the reciprocal axes of the conventional cell.", "The remaining notes are on the crystal's structure and ground state.", "r²SCAN+rVV10 can choose the wrong magnetic order, or give one to a crystal that really has none."], "caution": "Some of these results are doubtful; see the notes after them.", "structure": {"cell": {"a": 6.737, "c": 36.866}, "sites": [["Nb", "18h", 0.138, 0.862, 0.4154], ["Cl", "6c", 0, 0, 0.2145], ["Cl", "6c", 0, 0, 0.3657], ["Cl", "18h", 0.1658, 0.8342, 0.5402], ["Cl", "18h", 0.1645, 0.8355, 0.9546]], "relaxed_in": "r²SCAN+rVV10", "starting_structure": "a guess, made by putting other elements into another crystal's structure, and relaxing or resizing it with learned potentials"}, "values": {"refractive_index_at_long_wavelengths": 2.64, "electronic_permittivity": 6.99, "refractive_index_at_589_nm": 2.41, "refractive_index_at_589_nm_by_polarisation": {"across c": 2.62, "along c": 1.9}, "birefringence_at_long_wavelengths": 0.339, "birefringence_at_589_nm": 0.723, "abbe_number": null, "onset_of_direct_absorption_at_1_per_μm_eV": 1.34, "onset_above_band_gap_eV": 0.22, "onset_of_direct_absorption_at_10_per_μm_eV": 1.34, "direct_absorption_at_589_nm_per_μm": 0.25, "efficiency_of_an_ideal_solar_cell_0.5_μm_thick_by_direct_absorption_percent": 21.7}, "ground_state": {"method": "r²SCAN+rVV10", "program": "dft", "energy_above_hull_meV_per_atom": 0, "magnetic_order": "antiferromagnetic"}, "notes_on_the_results": {"notes": ["Every transition is moved up by 0.67 eV, which makes the least direct gap 1.34 eV, as in HSE06. The band gap in HSE06 is 1.12 eV, and without phonons nothing is absorbed between the two.", "The transition across r²SCAN+rVV10's least direct gap, at the zone-boundary point k = (0, 0, 1.5), is weak: its Kane energy 2|p|²/m is 0.09 eV, as a mean over polarisations (0.00 across c and 0.28 along c). The first transition at that point whose mean Kane energy is 1 eV or more lies 2.98 eV higher. But absorption is strong just above that gap, so the transition across the least direct gap doesn't describe the edge.", "Up to 8 eV, the mean ε₂, smoothed by 0.1 eV, has 5 peaks, of which the lowest in energy and the most prominent are 7.1 at 1.7 eV, 1.7 at 2.2 eV, 7.1 at 3.9 eV and 8.0 at 4.6 eV.", "Light of 589 nm lies above the direct gap, so the index there is the real part of a complex one, which we haven't tested and which can change fast with the wavelength. The mean index rises by 0.8983 from 656 to 486 nm, for an Abbe number of 1.6, which doesn't count, since the crystal absorbs at or near those wavelengths.", "Sunlight (AM1.5G) offers 43.7 mA/cm² above the band gap of 1.12 eV, of which a film 500 nm thick on a mirror, with no reflection at its front, absorbs 28.7 by direct transitions. With only the radiative loss of a perfect absorber with that gap, a film's efficiency would be 21.7%. That is as uncertain as the absorption near the edge.", "The shift exceeds the gap that it corrects, so the strength of the absorption near the edge is uncertain. Where that absorption is strong, the index is uncertain too, even at long wavelengths. In a magnet one shift for all transitions is crude, and those within an ion's own shell, which colour many such crystals, are missing. Local fields would lower the index and the absorption most for light polarised perpendicular to its layers. In our tests on four layered semiconductors, that index less the one within the layers was 0.2 to 0.6 too high, so a large birefringence may be half the real one, and a small one many times too small or of the wrong sign.", "The remaining notes are on the crystal's structure and ground state.", "In r²SCAN+rVV10, a gap as narrow as this crystal's is often half the real one, or less."]}, "run_times": {"this_property": ["HSE06 single point with band energies (22 atoms, 25 k-points, bands at 3 k-points, spin-polarised): 98 s on 16 vCPUs (Intel Xeon).", "r²SCAN+rVV10 single point with independent-particle optics (22 atoms, 100 k-points, 216 bands, k·p interpolation between the k-points, spin-polarised): 92 s on 16 vCPUs (Intel Xeon).", "r²SCAN+rVV10 single point with independent-particle optics (22 atoms, 100 k-points, 1 k-point for the optics, 62 empty bands, spin-polarised): 78 s on 16 vCPUs (Intel Xeon).", "Together these used 71 vCPU-minutes."]}}